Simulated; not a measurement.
{"formula": "ScSe2", "space_group": "C2/m", "property": "point defect", "of": {"defect": "Se vacancy", "site": ["Se", "4i", 0.459, 0, 0.7884]}, "method": {"name": "r²SCAN supercell at one k-point, searched from several starting structures in PBEsol, corrected for its size, and set against HSE06's band edges", "program": "VASP 6.6.1, with our DFT code for the band edges and the permittivity, and pydefect 0.10.1 for the correction", "known_error": "Seven anion vacancies' levels were 0.6 eV from measured ones on average; formation energies were 0.5 eV off for Schottky and Frenkel pairs, nearly all in halides, and a like calculation of neutral oxygen vacancies was 0.8 eV off."}, "notes": ["Only the nearest neighbours are listed, so longer bonds may be left out."], "caution": "Some of these results are doubtful; see the notes after them.", "structure": {"cell": {"a": 14.258, "b": 3.891, "c": 5.368, "beta": 99.61}, "sites": [["Sc", "4i", 0.1761, 0, 0.2168], ["Se", "4i", 0.1872, 0, 0.7228], ["Se", "4i", 0.459, 0, 0.7884]], "relaxed_in": "r²SCAN", "starting_structure": "a calculated one from the Alexandria database"}, "values": {"host_band_gap_eV": 0.9, "stable_charges": [0], "transition_levels": [], "formation_energy_with_fermi_level_at_valence_band_top_eV": {"0": 0.66}, "formation_energy_with_fermi_level_in_mid_gap_eV": 0.66, "growth_for_these_energies": {"favours_the_defect": "most", "chemical_potentials_from_elements_at_0_K_eV": {"Se": 0.0}, "in_equilibrium_with": ["the phases into which the crystal would decompose, in its place", "elemental Se"]}}, "ground_state": {"method": "r²SCAN", "program": "our DFT code", "energy_above_hull_meV_per_atom": 58, "magnetic_order": "none"}, "notes_on_the_results": {"notes": ["Charges from +2 to −2 were calculated, in a supercell of 48 atoms whose images lie 9.5 Å apart. There, at one mean-value k-point, away from Γ, VASP relaxed 15 defect structures with PBEsol, and then, with r²SCAN, the best at each charge that the defect held. A relaxation stops, often at its first step in the second functional, once it is predicted to gain under 4 meV more in the first or 8 meV in the second, and that gain is counted. One that runs out of steps may have up to 50 meV left. The size correction (after Kumagai and Oba) uses a static permittivity of 12 to 24 by axis. Of two sites it is on the one that is lowest at a charge of 0, by 1.99 eV in PBEsol. Its other charges were started only there, and on another site its levels may differ.", "Aligned by the mean electrostatic potential, HSE06's valence-band top lies 0.21 eV below r²SCAN's, and its conduction-band bottom 0.27 eV above r²SCAN's, whose gap is 0.41 eV with the supercell's settings. Unless it is said below, a deep level stays put while those edges move, so its depth changes by that edge's shift.", "The defect is neutral at every Fermi level, with no level in the gap.", "At a charge of 0, one Se atom nearby moves 1.2 Å, to lie between two empty sites, and then has 4 Sc at 2.88 to 2.95 Å.", "These energies put the crystal 58 meV per atom above its competing phases of other formulas, so it is taken as level with them, which narrows the chemical potentials' range or fixes them.", "No growth is in equilibrium with so unstable a crystal. Its own atoms' chemical potentials are on average 0.06 eV higher than those that are used, and one element's may be many times that, which would shift the formation energies, but not the levels.", "The remaining notes are on the crystal's structure and ground state.", "In r²SCAN, a gap as narrow as this crystal's is often half the real one, or less."]}, "run_times": {"this_property": ["Our DFT code, r²SCAN single point (6 atoms, 72 k-points): 6 s on 4 vCPUs (AMD EPYC).", "Our DFT code, HSE06 single point with band energies (6 atoms, 135 k-points, bands at 6 k-points): 2.0 min on 16 vCPUs (AMD EPYC).", "Our DFT code, r²SCAN single point with band energies (6 atoms, 144 k-points, bands at 4 k-points): 7 s on 4 vCPUs (AMD EPYC).", "Our DFT code, r²SCAN DFPT Γ-point phonons, permittivity and Born charges with their ground state (6 atoms, 162 k-points, further k-points of its own for the field's response): 33 s on 16 vCPUs (AMD EPYC).", "pydefect, finite-size charge corrections, 12 runs: 2 to 3 s each on 4 vCPUs, summing to 28 s.", "Its runs, timed or not, include those on the perfect crystal, and any on an element, but not those behind its hull of competing phases."]}}